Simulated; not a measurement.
{"formula": "Sr8P5", "space_group": "C2/m", "property": "electric field gradients and quadrupole couplings", "method": {"name": "r²SCAN+rVV10", "program": "dft", "known_error": "In our tests on 74 crystals, none a known magnet or with a U, 83 quadrupole couplings lay typically 10% from the measured ones, but small ones can be far off, and in four salts with nearly degenerate d orbitals Fe's Mössbauer splittings were mostly 1.6 to 3 times too large."}, "notes": ["The gradients are for atoms at rest. Vzz is the tensor's principal value of largest size. A coupling is the size of eQVzz/h, for the isotope's tabulated quadrupole moment Q (Stone, IAEA, INDC(NDS)-0833, 2021). A site's number counts its element's sites in the structure's order.", "The gradients are those of the magnetic state, whose order, uneven filling of the orbitals or slight distortion can give a site a gradient or an asymmetry that the structure's symmetry forbids. Where it makes a site's atoms differ, the largest is given. An NQR line leaves out the hyperfine field of that order, which would split it."], "caution": "Some of these results are doubtful; see the notes after them.", "structure": {"cell": {"a": 14.077, "b": 8.984, "c": 10.202, "beta": 130.96}, "sites": [["Sr", "4i", 0.0062, 0, 0.7009], ["Sr", "4i", 0.4625, 0, 0.6605], ["Sr", "8j", 0.2225, 0.2168, 0.1632], ["P", "2a", 0, 0, 0], ["P", "4h", 0, 0.2577, 0.5], ["P", "4i", 0.2905, 0, 0.9971]], "relaxed_in": "r²SCAN+rVV10", "starting_structure": "a calculated one from the Alexandria database"}, "values": {"sites": {"Sr1": {"Vzz_1e21_V_per_m2": -5.74, "asymmetry": 0.37, "Vzz_axis": "towards a neighbouring P", "isotope": "87Sr", "quadrupole_coupling_size_MHz": 42.4, "highest_NQR_line_MHz": 6.98}, "Sr2": {"Vzz_1e21_V_per_m2": 5.47, "asymmetry": 0.44, "Vzz_axis": "along a", "isotope": "87Sr", "quadrupole_coupling_size_MHz": 40.3, "highest_NQR_line_MHz": 6.61}, "Sr3": {"Vzz_1e21_V_per_m2": -6.96, "asymmetry": 0.69, "Vzz_axis": "towards a neighbouring P", "isotope": "87Sr", "quadrupole_coupling_size_MHz": 51.4, "highest_NQR_line_MHz": 8.22}, "P1": {"Vzz_1e21_V_per_m2": -4.61, "asymmetry": 0.27}, "P2": {"Vzz_1e21_V_per_m2": 3.65, "asymmetry": 0.16}, "P3": {"Vzz_1e21_V_per_m2": 1.98, "asymmetry": 0.46}}}, "ground_state": {"method": "r²SCAN+rVV10", "program": "dft", "energy_above_hull_meV_per_atom": 117, "magnetic_order": "ferromagnetic", "kind_of_order_is_decided_in_this_method": false}, "notes_on_the_results": {"notes": ["At P1, P2 and P3, a coarser mesh of k-points may change the gradient by up to a quarter, or by 0.04 × 10²¹ V/m² where it is small.", "The remaining notes are on the crystal's structure and ground state.", "The magnetic order is undecided, since no order with opposed spins was tried. DFT often gives a metal weak moments that the real one lacks, so this one's may not be real."]}, "run_times": {"this_property": ["r²SCAN+rVV10 single point with electric field gradients, 2 runs (13 atoms, spin-polarised): 61 s (192 k-points) and 73 s (392 k-points) on 16 vCPUs (AMD EPYC)."]}}